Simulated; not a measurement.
{"formula": "Ca3Au2Al3", "space_group": "Pnma", "property": "electric field gradients and quadrupole couplings", "method": {"name": "r²SCAN", "program": "dft", "known_error": "These runs use's own PAW data, which differ from the ground state's."}, "notes": ["The gradients are for atoms at rest. Vzz is the tensor's principal value of largest size. A coupling is the size of eQVzz/h, for the isotope's tabulated quadrupole moment Q (Stone, IAEA, INDC(NDS)-0833, 2021). A site's number counts its element's sites in the structure's order.", "Spin–orbit coupling is left out, which can move the gradients at and beside Au. In our tests it moved some heavy elements' by next to nothing, and Bi's in Bi₂Se₃ by over half."], "caution": "Some of these results are doubtful; see the notes after them.", "structure": {"cell": {"a": 8.226, "b": 15.498, "c": 5.863}, "sites": [["Ca", "4c", 0.1878, 0.25, 0.1173], ["Ca", "8d", 0.0401, 0.1097, 0.6159], ["Au", "8d", 0.1063, 0.6056, 0.8836], ["Al", "4c", 0.3435, 0.25, 0.6038], ["Al", "8d", 0.1804, 0.0362, 0.1159]], "relaxed_in": "r²SCAN", "starting_structure": "a calculated one from the Alexandria database"}, "values": {"sites": {"Ca1": {"Vzz_1e21_V_per_m2": 2.55, "asymmetry": 0.04, "isotope": "43Ca", "quadrupole_coupling_size_MHz": 2.52, "highest_NQR_line_MHz": 0.539}, "Ca2": {"Vzz_1e21_V_per_m2": -1.91, "asymmetry": 0.88, "isotope": "43Ca", "quadrupole_coupling_size_MHz": 1.88, "highest_NQR_line_MHz": 0.37}, "Au": {"Vzz_1e21_V_per_m2": 10.1, "asymmetry": 0.39, "Vzz_axis": "at 76° to its shortest bond (to Al)", "isotope": "197Au", "quadrupole_coupling_size_MHz": 133, "highest_NQR_line_MHz": 68.2}, "Al1": {"Vzz_1e21_V_per_m2": 1.56, "asymmetry": 0.35, "isotope": "27Al", "quadrupole_coupling_size_MHz": 5.54, "highest_NQR_line_MHz": 1.62}, "Al2": {"Vzz_1e21_V_per_m2": 2.23, "asymmetry": 0.36, "isotope": "27Al", "quadrupole_coupling_size_MHz": 7.92, "highest_NQR_line_MHz": 2.32}}}, "ground_state": {"method": "r²SCAN", "program": "dft", "energy_above_hull_meV_per_atom": 71, "magnetic_order": "none"}, "notes_on_the_results": {"notes": ["At Au, a coarser mesh of k-points changes the gradient by 7%.", "By Löwdin's projections in the DFT code, Au's d orbitals hold 9.57 electrons, and dxy + dx²−y² − (dxz + dyz)/2 − dz² is −0.03, with z along the axis of Vzz. These counts move charge from anions to cations, so they compare only between sites with like neighbours, and to about 0.03 electron. A positive imbalance makes Vzz more positive, but uneven p orbitals, which aren't counted, often outweigh it.", "The gradient at Au is less sure than the known error says. Those of linear gold(I) were 11 to 38% too small, and those of square-planar gold(III) up to 1.9 mm/s off, most of all where the measured one is near zero.", "At Ca1, Ca2, Al1 and Al2, a coarser mesh of k-points may change the gradient by up to a quarter, or by 0.04 × 10²¹ V/m² where it is small.", "Where the asymmetry is near 1, Vzz's sign and axis say little."]}, "run_times": {"this_property": ["r²SCAN single point with electric field gradients (32 atoms, 140 k-points): 83 s on 4 vCPUs (Intel Xeon).", "r²SCAN single point with electric field gradients on a coarser k-mesh as a check (32 atoms, 105 k-points): 79 s on 4 vCPUs (Intel Xeon).", "r²SCAN single point (32 atoms, 120 k-points): 1.8 min on 16 vCPUs (Intel Xeon).", "Together these used 39 vCPU-minutes."]}}